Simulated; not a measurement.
{"formula": "Ag2ZrTeO6", "space_group": "R-3", "property": "large polarons", "method": {"name": "r²SCAN, by Fröhlich's model and Feynman's solution of it, from the band masses, the Born charges and the vibrations at Γ", "program": "dft", "known_error": "In our tests on six simple semiconductors and halides, the electrons' coupling lay within 20% of the value that follows from measurements in five (listed by Devreese, arXiv:cond-mat/0004497) and was half of it in CuCl (whose measured phonon we took from memory), and holes, edges of d or f bands and compounds of Pb, Bi or Po weren't tested."}, "notes": ["Spin–orbit coupling is left out. Where an edge is made of the levels of Te, other than s levels, it can change that carrier's mass severalfold, and the other values change with the mass.", "Masses are in electron masses, at the polar phonons' energy from each band edge, and α is the Fröhlich coupling. The model leaves out short-range forces, which can trap a carrier whatever its α.", "Here k is in the reciprocal vectors of the cell that is given.", "The remaining notes are on the crystal's structure and ground state.", "r²SCAN puts Cu's and Ag's filled d levels too high, so such a compound's gap is typically 0.8 to 1.5 eV too narrow, and can close."], "values": {"electron_frohlich_coupling": 1.37, "electron_polaron_binding_meV": 96, "electron_polaron_mass_m_e": 0.46, "hole_frohlich_coupling": 4.01, "hole_polaron_binding_meV": 290, "hole_polaron_mass_m_e": null, "mean_longitudinal_polar_phonon_meV": 69}, "structure": {"cell": {"a": 5.553, "c": 13.817}, "sites": [["Ag", "6c", 0, 0, 0.2497], ["Zr", "3a", 0, 0, 0], ["Te", "3b", 0, 0, 0.5], ["O", "18f", 0.0159, 0.438, 0.2467]], "relaxed_in": "r²SCAN", "starting_structure": "a calculated one, made by putting other elements into a structure from the Materials Project or the Crystallography Open Database and relaxing it with the learned potential PET-OMat"}, "ground_state": {"method": "r²SCAN", "program": "dft", "energy_above_hull_meV_per_atom": 2, "magnetic_order": "none"}, "notes_on_the_results": {"notes": ["ε∞ is 4.84 and ε₀ is 21.8, and 1/ε∞ − 1/ε₀, as a mean over directions, is 0.161. The longitudinal polar modes that screen most lie between 37 and 96 meV.", "Electrons, at Γ: the conductivity mass is 0.36, and α uses ⟨√m⟩² = 0.35. Summed over the polar modes, α is 1.37, and with a mean phonon of 69 meV the length √(ħ/2mω) is 12.5 Å. The polaron is bound by 95.7 meV, and its mass is 0.46. Another valley at the zone-boundary point k = (0, 0.5, 1), 0.14 eV further from the gap, is left out.", "Holes, at the zone-boundary point k = (0.5, 0, 0.5): the conductivity mass is 2.9, and α uses ⟨√m⟩² = 3.0. Summed over the polar modes, α is 4.01, and with a mean phonon of 68 meV the length √(ħ/2mω) is 4.3 Å. The polaron is bound by 290 meV, and its mass is 9.6. With the band's anisotropy, the coupling adds to the polaron's mass, to first order, as α = 5.06 would in a round band. By direction and band, the masses run from about 1.1 to 11 or more, so one mass stands for them only roughly. So heavy a carrier, with so short a length, may really be a small polaron, which this model doesn't describe. Many carriers would lie further from the edge than the band was followed, so the conductivity mass and the polaron's mass are rough. The band is no ellipsoid, and by a rough estimate its warping could change the polaron's mass by over a fifth. So the polaron's mass counts as no value.", "Each band within 0.12 eV of an edge is calculated out to 0.4 Å⁻¹ from it, and interpolated smoothly between the calculated directions. The conductivity mass is from the carriers' mean squared speed in those bands, by Boltzmann's weights. Their kT is set to two fifths of the phonons' energy, so that a parabolic band's current would be carried at that energy.", "For the coupling and the range of masses, a band is taken as a parabola in each direction, which understates α and the polaron's mass where it flattens further out. Where it doesn't reach the phonons' energy, the parabola is fitted where it comes nearest to that, and is rough. In the coupling, a split-off band counts by its Boltzmann factor at 300 K, or is left out if it's over 0.04 eV away and flat in some direction. A polaron's mass is the conductivity mass times the factor that Feynman's whole solution gives for the ellipsoid that best fits its band."]}, "run_times": {"this_property": ["r²SCAN DFPT Γ-point phonons, permittivity and Born charges with their ground state (10 atoms, 5×5×5 k-mesh, further k-points of its own for the field's response): 17 s on 16 vCPUs (AMD EPYC).", "r²SCAN single point with band energies, 4 runs (10 atoms, 4×4×4 k-mesh): from 7 s (bands at 9 k-points) to 14 s (bands at 77 k-points) on 4 vCPUs (AMD EPYC), summing to 36 s.", "r²SCAN single point with band energies (10 atoms, 4×4×4 k-mesh, bands at 189 k-points): 17 s on 16 vCPUs (Intel Xeon).", "r²SCAN single point with band energies (10 atoms, 4×4×4 k-mesh, bands at 190 k-points): 26 s on 4 vCPUs (Intel Xeon).", "Together these used 13 vCPU-minutes."]}}